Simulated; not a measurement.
{"film": "amorphous In–Ga–Zn oxide (In:Ga:Zn = 1:2:1)", "defect": "one H in an oxygen vacancy", "method": "Plane-wave PAW DFT in VASP 6.6.1, with the potentials In_d, Ga_d_GW, Zn, O and H, at 450 eV, in a periodic amorphous cell of about 72 metal atoms, made self-consistent at the one k-point (¼, ¼, ¼). Each run begins with a rough one in PBEsol, which in a charged cell gives a BRMIX warning, as it starts from neutral atoms. Every run is a single point at a structure that r²SCAN relaxed in our DFT code, in a cell that a learned potential had quenched. A defect's structure is a minimum from a search about one site. It needn't be the lowest there, nor its charge the stable one. The cell has one defect for about 100 O, and a uniform background cancels any charge. Its O are matched to the perfect film's by the least movement, which also names any vacant site, and a distance from the defect is from the nearest of that site and its H. r²SCAN and LAK are meta-GGAs, and HSE06 is a screened hybrid. A shift is a core electron's binding energy, as XPS sees it, less its element's mean in the perfect cell. An initial-state shift has no hole, and is that of the depth of r²SCAN's 1s level, for the metals too. A shift with the hole comes from the cost in total energy of taking an electron from one atom's O 1s, In 3d, Ga 2p or Zn 2p shell and out of the cell, while the valence electrons relax, without spin, and the atoms and the other core electrons are held. That cost less the 1s level's depth is set against its mean over eight O, or two atoms of that metal, drawn at random from the perfect cell, and the difference is added to the initial-state shift. A defect's cell is aligned with the perfect one on the levels of the half of the atoms that lie furthest from the defect. The atoms described are any hydroxyl's O, the nearest metal to any H on metal and, where electrons are trapped, the nearby metal or pair of metals whose spheres gain most s electrons in r²SCAN. Beside an H, those must also match the metals that hold the electrons in our DFT code. If that leaves no O or no metal, the most changed one is added, which is that within 4 Å whose 1s level the defect moves most, up or down. In, Ga and Zn count as bonded to O within 2.65, 2.35 and 2.5 Å, and to H within 2.45, 2.2 and 2.25, and H to O within 1.3.", "film's_making": "The film is modelled by 8 cubic, periodic and stoichiometric cells of 171 atoms, with no surface and no hydrogen of their own. A learned potential cooled each from a melt, at 10 K/ps from 1,900 to 700 K, at no pressure. r²SCAN relaxed the cells to zero pressure, though a cube keeps a shear stress of about 1 GPa, and aged them: it put a vacancy (neutral, and +2) or a proton at each O, or a hydride beside each metal atom, relaxed, undid that and relaxed again, and kept any form that was over 0.04 eV lower with no O–O or metal–metal bond. A wider search can still find lower ones. A sputtered or ALD film isn't made so, and its structure may differ.", "known_errors": "An initial-state shift can have the wrong sign beside a defect: in our first 450 or so defects, r²SCAN's hole added 0.4 to 1.0 eV at a hydroxyl, and took 0.3 to 1.0 eV from a metal with trapped electrons, 0.2 ± 0.1 from a hydride's metal and 0.1 ± 0.2 from an O beside a vacancy. Beside a charged defect that was alone, with no free carriers, the shifts would be roughly 0.2 eV higher for each positive charge and lower for each negative one, which can be 100% of them, and that isn't added. The few drawn atoms leave the zero of the shifts with a hole unsure by about 0.04 eV, or 8% of a shift of 0.5 eV. In five defects' cells, a cutoff of 600 eV or four k-points moved r²SCAN's shifts by at most 0.01 eV, or 2% of their mean size. Between gases, such shifts were within about 5% of those of PySCF with all electrons, though each metal had only two or three gases. No larger cell was tried, and no second code has repeated a film.", "lab_check": "Against hydroxyls' measured O 1s shifts in eight crystalline hydroxides and oxyhydroxides, r²SCAN's were 14% (0.16 eV) off on average, mostly too small, which passes our bar of 25%. LAK's and HSE06's were 12% off. In amorphous InGaZnO₄, ZnGa₂O₄ and ZnAl₂O₄, seven separations of O 1s from a metal's line, less the same in that metal's own oxide, were 92% (0.23 eV) off in r²SCAN, which misses that bar, though the sources themselves scatter by 0.1 to 0.3 eV. The shifts of metal–metal bonds in GaSe and InSe had the right sign and were 33% too small, but are too few for a test. No shift at a vacancy or a hydride was checked.", "series": "XPS shifts: single H atoms in oxygen vacancies in amorphous In–Ga–Zn oxide (In:Ga:Zn = 1:2:1)", "cell": {"name": "cell 3, site 118", "atoms_with_no_defect": "In18 Ga36 Zn18 O99", "side_Å": 12.83, "film's_density_g/cm³": 5.66}, "charge": "+1", "hydrogen_is": "H on metal", "metals_about_the_vacant_site_in_the_perfect_film": "InGaZn", "atoms_within_4_Å_of_the_defect_or_described_below,_by_their_numbers_in_this_cell,_xyz_in_Å": "the vacant site: 0.13 0.16 0.13; H 170: 0.00 0.00 0.00; Ga 49: 1.03 0.16 -1.27; Zn 62: -1.46 -0.20 1.14; O 97: 2.29 1.47 -0.91; O 87: -2.46 1.28 -0.45; O 96: 0.35 1.09 2.81; O 160: 0.14 0.52 -2.83; O 105: -0.45 -1.63 2.34; O 110: 2.00 -1.36 -1.58; In 13: 1.17 2.92 0.10; O 164: -2.84 -1.39 0.41; O 86: -0.24 3.04 -1.47; Zn 69: 0.72 -2.96 1.56; O 127: 3.51 -0.18 0.98; Ga 32: 0.53 -0.56 3.55; Zn 54: -3.32 -0.32 -1.15; O 159: -2.56 0.91 2.34; O 140: -0.23 -3.64 -0.13; Ga 52: -2.02 2.63 -1.62; Ga 44: -0.90 -0.76 -3.53; O 165: -0.15 3.65 1.44; O 84: 2.55 -2.71 0.89; In 7: 1.17 -3.28 -1.71; O 93: -2.57 -0.87 -2.86; O 113: -0.19 -2.43 -3.12; O 130: 2.69 2.80 1.62", "about_this_form": ["The film doesn't go back once this defect is undone, so its changes include a lasting rearrangement."], "atoms": [{"line": "O 1s of atom 97", "is": "the most changed O within 4 Å", "neighbours_(and_how_many_O_each_metal_has)": "Ga at 1.85 Å (3 O), In at 2.10 Å (5 O), In at 2.22 Å (6 O)", "from_the_defect_Å": 2.73, "in_the_perfect_film": "Ga at 1.86 Å (4 O), In at 2.16 Å (6 O), In at 2.17 Å (6 O)", "moved_from_there_Å": 0.07, "initial-state_shift_in_r²SCAN_eV": 0.12, "of_which_the_change_from_the_perfect_film_eV": 0.51, "shift_with_the_hole_eV": {"r²SCAN": 0.02, "LAK": 0.03, "HSE06": 0.03}}, {"line": "Ga 2p of atom 49", "is": "the nearest metal to an H on metal", "neighbours": "O at 1.83, 1.83 and 1.85 Å; H at 1.64 Å; nearest metal In at 3.09 Å", "from_the_defect_Å": 1.64, "in_the_perfect_film": "O at 1.82, 1.82, 1.84 and 1.86 Å; nearest metal In at 2.80 Å", "moved_from_there_Å": 0.19, "initial-state_shift_in_r²SCAN_eV": 0.16, "of_which_the_change_from_the_perfect_film_eV": 0.59, "shift_with_the_hole_eV": {"r²SCAN": -0.03, "LAK": -0.04, "HSE06": -0.02}}], "other_atoms_within_4_Å": {"columns": "the atom (and its neighbours), its distance from the defect in Å, its initial-state shift in r²SCAN, and the change in that from the perfect film, in eV", "rows": ["Zn 62 (4 O and 1 H, was 5 O) 1.86 0.56 0.78", "O 87 (InGaZn2) 2.81 -0.10 0.10", "O 96 (InGaZn, was In2GaZn) 2.85 -0.12 -0.42", "O 160 (Ga2Zn) 2.88 0.01 -0.07", "O 105 (GaZn3) 2.89 0.69 0.23", "O 110 (In2Ga) 2.89 0.06 0.14", "In 13 (5 O, was 6 O) 2.95 0.02 0.08", "O 164 (InZn3) 3.19 0.09 0.01", "O 86 (InGa2) 3.31 -0.20 -0.13", "Zn 69 (4 O) 3.42 0.09 0.09", "O 127 (InGa2) 3.51 -0.03 -0.10", "Ga 32 (4 O) 3.52 -0.13 -0.23", "Zn 54 (4 O) 3.53 0.30 -0.05", "O 159 (In2Zn2) 3.56 0.07 0.01", "O 140 (In3Zn) 3.65 0.38 0.10", "Ga 52 (4 O) 3.69 -0.02 -0.07", "Ga 44 (4 O) 3.72 -0.15 -0.04", "O 165 (In2Ga2) 3.74 0.18 0.18", "O 84 (InGa2Zn) 3.82 -0.04 0.06", "In 7 (5 O) 3.88 0.36 0.01", "O 93 (Ga2Zn) 3.94 0.13 -0.10", "O 113 (InGa2Zn, was InGa2) 3.95 0.27 0.14", "O 130 (InGaZn2) 3.97 0.33 0.12"]}, "initial-state_shifts_in_r²SCAN_of_the_cell's_98_O": {"mean_change_from_the_perfect_film_of_the_16_within_4_Å_eV": 0.05, "greatest_eV": {"here": 0.73, "at_the_same_sites_in_the_perfect_film": 0.86}, "number_over_+0.8_eV": {"here": 0, "at_the_same_sites_in_the_perfect_film": 1}}, "rough_addition_to_the_shifts_beside_the_defect_if_it_were_alone,_with_no_background_or_free_carriers,_as_a_point_charge_in_the_film's_calculated_static_permittivity_eV": 0.21, "mean_seconds_for_one_hole_on_16_vCPUs,_with_the_last_two_starting_from_r²SCAN's_orbitals": {"the start in PBEsol": 236, "r²SCAN": 416, "LAK": 418, "HSE06": 2718}, "run_times": ["r²SCAN ground state, with core levels and field gradients, in VASP, 2 runs (171 atoms): 606 to 829 s each on 16 vCPUs (Intel Xeon).", "single points with a core hole in r²SCAN, then LAK, then HSE06, in VASP, 2 runs (171 atoms): 3,779 to 3,803 s each on 16 vCPUs (AMD EPYC).", "LAK ground state, with core levels and field gradients, in VASP (171 atoms): 1,094 s on 16 vCPUs (AMD EPYC).", "HSE06 ground state, with core levels and field gradients, in VASP (171 atoms): 2,836 s on 16 vCPUs (AMD EPYC)."]}